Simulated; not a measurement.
{"film": "amorphous In–Ga–Zn oxide (In:Ga:Zn = 1:3:2)", "defect": "an added O₂ molecule", "series": "O₂ molecules in amorphous In–Ga–Zn oxide (In:Ga:Zn = 1:3:2), from site to site", "method": "Plane-wave PAW DFT in our DFT code, at the one k-point (¼, ¼, ¼) and at the film's own fixed lattice. r²SCAN found the structures, with the middle of a smooth cutoff at 330 eV in the searches and then at 540 eV. HSE06, DD-PBE0 and HISS are single points at those structures, at 510 eV. DD-PBE0 has 1/ε∞ = 0.294 of exact exchange, by the film's calculated ε∞, and HISS is a double range-separated hybrid. An even number of electrons was relaxed without spin, and then tested for a lower magnetic state in r²SCAN, but not in the hybrids. \"HSE06, relaxed\" is no single point, but has each structure converged again in HSE06. At each charge DFT relaxed starting structures about the site. Where a first round of those gave a form of the wanted sort, with an even number of electrons, a learned potential proposed more. The lowest form of that sort was taken, which needn't be the lowest in the cell. Where hops were searched, it then settled, step by step, into any lower minimum that it reaches with its charge kept, either over less than 0.2 eV or, if that minimum is no hop away, by a way no higher than its lowest hop. The film wasn't annealed about it. The two added O stay bonded: as a molecule at 0, a superoxide at −1 and a peroxide at −2. Unlike other even forms, the molecule was relaxed with spin, as a triplet, and has to keep at least 1.4 of its spin of 2 on its own atoms. Two separate added O may lie lower, and so may the charge −4, as two oxide ions. The first starts lay within about 3.5 Å of the chosen O, and were followed wherever they relaxed to. No dispersion correction was added, which would lower a molecule's energy in the film. Its turning and rattling are treated as harmonic vibrations, which is crude in a wide void. A formation energy has the Fermi level at the same method's conduction edge, counts O from ½O₂ at rest, and has Kumagai and Oba's correction for a charge's images. A level (q/q′) is the Fermi level at which those charges' lowest forms tie. Unless they say otherwise, levels are counted from the same method's conduction edge in the perfect cell, with its atoms at rest, so a positive one is in the band. The valence edge is that cell's highest filled level, and a level under it means that the holes would rather be in the band. Two charges' forms may lie at different places, and what is calculated from both then includes the energy of that move. The edges are from a 2×2×2 mesh through Γ. Electrons that spread over more than a quarter of the atoms are the band's, and give no value. Atoms' charges and spins, lengths and harmonic wavenumbers are r²SCAN's, the last with all but the defect's own atoms held. A free energy adds the ideal gases, those atoms' modes and an O₂'s spin states, less the chosen O's three modes for each O of the film that those atoms include or replace, and no other change in the film's vibrations or edges. To see whether the glass itself had relaxed, each of r²SCAN's forms was undone and relaxed, which can miss a gain. A form one hop away wasn't, and may include one. It's the end of a hop that was recorded, and others may end lower. In, Ga and Zn count as bonded to O, F or N within 2.65, 2.35 and 2.5 Å, and to Cl within 0.35 more. Two anions are bonded within 2.1 Å, or 2.3 with Cl. A metal's count of O leaves out an added O₂. Its bond to O is broken or made if it passes that length by 0.15 Å on both sides. Coordinates are in Å from the middle of the defect's anions, or from the O that has most of a lone hole, as are a form's distances to the chosen site and to other forms. The film's change leaves out any atom that is added or taken out, with its bonds.", "film's_making": "The film is modelled by 8 cubic, periodic and stoichiometric cells of 168 atoms, with no surface and no hydrogen of their own. A learned potential cooled each from a melt, at 10 K/ps from 1,900 to 700 K, at no pressure. r²SCAN relaxed the cells to zero pressure, though a cube keeps a shear stress of about 1 GPa, and aged them: it put a vacancy (neutral, and +2) or a proton at each O, or a hydride beside each metal atom, relaxed, undid that and relaxed again, and kept any form that was over 0.04 eV lower with no O–O or metal–metal bond. A wider search can still find lower ones. A sputtered or ALD film isn't made so, and its structure may differ.", "known_errors": "At 30 sites of ten such defects in three compositions, r²SCAN's search was repeated with up to twice the starts and other random shakes. Of their 55 forms, 51 kept their energy within 0.05 eV. The other four differed by 0.3 to 0.5 eV (20 to 35% of r²SCAN's mean gap), two each way, so a search can miss a lower form. In cells four times as large, relaxed again in r²SCAN at the lower cutoff and with no new search, 55 formation energies moved by 0.13 eV, and 39 levels by 0.12 (root mean squares; both about 9% of that gap). Those of charged added O, of two holes and of two trapped electrons moved by up to 0.5. At the same structures, 16 r²SCAN levels differed in VASP by 0.04 eV, and 47 formation energies by 0.08 (root mean squares; 3 and 6% of that gap). From each method's conduction edge, 27 two-electron levels of added O, and of N, F or Cl in an O's place, lay on average 0.60 eV higher in r²SCAN than in the RPA with G₀W₀'s edge, and 0.42 higher in HSE06 (20 and 14% of G₀W₀'s gap). DD-PBE0's and HISS's differed from the RPA's by 2 and 4% of it (root mean squares).", "lab_check": "No energy or level of this defect in an amorphous film was compared with a measurement, so those and their trends with composition are unchecked. We found no sound measured energy of a peroxide of In, Ga or Zn. In crystals, the enthalpies of making Li₂O₂, SrO₂ and BaO₂ from their metals' oxides and O₂ were compared with measured ones, at 298 K and with r²SCAN's harmonic modes. HSE06's were too high by 0.29 eV for each added O (a root mean square; 49% of their size), which misses our bar of 0.2 eV, DD-PBE0's by 49%, HISS's by 41% and r²SCAN's by 27%. HSE06's changes between metals were off by 17% of the measured changes, within our bar of 50%. HSE06's gap of amorphous InGaZnO₄ is 21% under measured ones, and DD-PBE0's and HISS's are 8 to 9% over.", "cell": {"atoms": "In12 Ga36 Zn24 O96", "side_Å": 12.77, "film's_density_g/cm³": 5.48}, "site": "cell 6, site 90, an O that was chosen beside its cell's widest void", "cell's_gap_eV": {"r²SCAN": 1.71, "HSE06": 2.84, "DD-PBE0": 3.98, "HISS": 3.83, "HSE06, relaxed": 2.96}, "calculated_static_permittivity_in_the_correction": 11.3, "charges": [{"charge": "0", "starting_structures": "28, of which 3 shared their charge with a band, or had another spin on the molecule", "it_is": "a triplet O₂ molecule", "bonds": ["O–O at 1.217 Å"], "its_anions": [{"atom": "O", "its_metals_(and_how_many_O_each_has)": "In at 2.39 Å (5 O)", "Bader_charge_e": -0.14, "spin": 0.82}, {"atom": "O", "its_metals_(and_how_many_O_each_has)": "Zn at 2.41 Å (4 O)", "Bader_charge_e": -0.07, "spin": 0.87}], "from_the_chosen_site_Å": 7.33, "film's_change": {"furthest_move": "O by 0.54 Å", "move_over_0.5_Å": "1 O"}, "atoms_within_3.5_Å_xyz": "O 0.06 0.04 0.60; O -0.06 -0.04 -0.60; O 2.39 0.62 -0.07; O -2.58 0.02 -0.05; In -1.91 -0.30 1.92; O 1.47 -2.29 -0.13; Zn -1.93 -1.25 -1.54; O -0.03 2.61 1.10; Zn 1.76 1.87 1.40; O -1.36 -2.29 1.43; Ga 2.84 -1.10 0.41; Ga 2.27 1.27 -1.78; Ga 0.33 -3.06 1.07; O -1.87 0.28 -2.77; In -2.74 1.87 -0.86; O 1.18 0.67 -3.15; Zn -0.49 1.65 -2.99; O -0.42 -2.50 -2.35", "its_own_atoms'_wavenumbers_cm⁻¹": [1445, 336, 247, 165, 139, 106], "formation_energy_eV": {"r²SCAN": 1.14, "HSE06": 1.72, "DD-PBE0": 1.72, "HISS": 1.73, "HSE06, relaxed": 1.68}, "to_add_for_a_free_energy_eV": {"against": "0.2 bar of O₂", "100 °C": 0.66, "250 °C": 0.9}}, {"charge": "−1", "starting_structures": "14, of which 1 shared their charge with a band, or had another spin on the molecule", "it_is": "a superoxide ion", "bonds": ["O–O at 1.322 Å"], "its_anions": [{"atom": "O", "its_metals_(and_how_many_O_each_has)": "In at 2.21 Å (5 O), Zn at 2.45 Å (4 O)", "Bader_charge_e": -0.44, "spin": 0.42}, {"atom": "O", "its_metals_(and_how_many_O_each_has)": "Zn at 2.19 Å (4 O)", "Bader_charge_e": -0.35, "spin": 0.5}], "from_the_chosen_site_Å": 7.35, "film's_change": {"furthest_move": "O by 0.70 Å", "move_over_0.5_Å": "2 O"}, "atoms_within_3.5_Å_xyz": "O 0.05 0.09 0.65; O -0.05 -0.09 -0.65; In -1.83 -0.21 1.78; O 2.48 0.66 -0.12; Zn -1.80 -1.12 -1.48; O 1.50 -2.31 -0.18; O -2.76 0.09 -0.09; Zn 1.66 1.82 1.30; O -0.04 2.75 1.08; O -1.41 -2.28 1.37; Ga 2.81 -1.07 0.35; Ga 2.22 1.25 -1.83; Ga 0.29 -3.00 1.00; O -1.88 0.34 -2.82; In -2.75 1.90 -0.93; O -0.40 -2.48 -2.41; Zn -0.49 1.68 -3.02", "its_own_atoms'_wavenumbers_cm⁻¹": [1181, 479, 320, 220, 191, 152], "highest_filled_Kohn–Sham_level,_where_it's_over_the_valence_edge_and_lies_at_the_defect,_from_the_conduction_edge_eV": {"r²SCAN": -0.78, "HSE06": -2.03, "DD-PBE0": -3.19, "HISS": -3.09, "HSE06, relaxed": -1.92}, "formation_energy_eV": {"r²SCAN": 0.25, "HSE06": 0.47, "DD-PBE0": -0.03, "HISS": -0.05, "HSE06, relaxed": 0.43}, "of_which_the_images'_correction_in_r²SCAN_eV": 0.11, "to_add_for_a_free_energy_eV": {"against": "0.2 bar of O₂", "100 °C": 0.71}}, {"charge": "−2", "starting_structures": "40", "it_is": "a peroxide ion", "bonds": ["O–O at 1.473 Å"], "its_anions": [{"atom": "O", "its_metals_(and_how_many_O_each_has)": "Ga at 2.01 Å (4 O), Ga at 2.22 Å (4 O), In at 2.34 Å (5 O), Zn at 2.48 Å (3 O)", "Bader_charge_e": -0.76}, {"atom": "O", "its_metals_(and_how_many_O_each_has)": "Zn at 1.96 Å (3 O), In at 2.26 Å (5 O), In at 2.62 Å (5 O)", "Bader_charge_e": -0.69}], "from_the_chosen_site_Å": 3.66, "film's_change": {"furthest_move": "O by 1.06 Å", "move_over_0.5_Å": "4 O, 3 Zn and 1 Ga", "bonds_broken": "1 In–O, 1 Ga–O and 3 Zn–O", "bonds_made": "2 Ga–O and 4 Zn–O"}, "atoms_within_3.5_Å_xyz": "O -0.02 0.73 0.09; O 0.02 -0.73 -0.09; Zn 0.79 -0.98 1.69; Ga -1.41 1.15 1.47; In -2.05 -0.99 -0.97; O 2.40 -0.19 0.95; Ga -0.49 2.03 -1.65; O -2.68 0.01 0.76; In 1.96 1.94 0.44; O -0.42 0.09 2.78; O -1.18 0.48 -2.52; O -1.49 2.53 -0.15; O 1.71 -0.44 -2.39; In 2.35 -1.66 -0.80; O 1.26 2.45 -1.51; O 0.93 -3.12 -0.19; O -0.81 -2.18 -2.37; Ga 0.10 -0.85 -3.24", "its_own_atoms'_wavenumbers_cm⁻¹": [880, 506, 462, 392, 316, 286], "highest_filled_Kohn–Sham_level,_where_it's_over_the_valence_edge_and_lies_at_the_defect,_from_the_conduction_edge_eV": {"HSE06, relaxed": -2.4}, "formation_energy_eV": {"r²SCAN": -0.45, "HSE06": -0.39, "DD-PBE0": -1.35, "HISS": -1.21, "HSE06, relaxed": -0.48}, "of_which_the_images'_correction_in_r²SCAN_eV": 0.37, "to_add_for_a_free_energy_eV": {"against": "0.2 bar of O₂"}}], "between_the_charges'_forms_in_r²SCAN_Å": {"0 and −1": 0.1, "0 and −2": 8.5, "−1 and −2": 8.5}, "levels_from_the_conduction_edge_eV": {"(0/−2)": {"r²SCAN": -0.79, "HSE06": -1.06, "DD-PBE0": -1.54, "HISS": -1.47, "HSE06, relaxed": -1.08}, "(0/−1)": {"r²SCAN": -0.88, "HSE06": -1.26, "DD-PBE0": -1.75, "HISS": -1.78, "HSE06, relaxed": -1.25}, "(−1/−2)": {"r²SCAN": -0.7, "HSE06": -0.86, "DD-PBE0": -1.32, "HISS": -1.16, "HSE06, relaxed": -0.9}}, "correlation_energy_U,_the_second_electron's_level_less_the_first's_eV": {"r²SCAN": 0.18, "HSE06": 0.4, "DD-PBE0": 0.44, "HISS": 0.61, "HSE06, relaxed": 0.35}, "stablest_of_these_charges_at_the_conduction_edge,_before_any_hop": {"r²SCAN": "−2", "HSE06": "−2", "DD-PBE0": "−2", "HISS": "−2", "HSE06, relaxed": "−2"}, "those_methods_agree_on_it": true, "note_on_the_runs": "A run of rough relaxations has up to four, with the time of all and the steps of the longest.", "run_times": ["rough r²SCAN relaxations of a search, in our DFT code, 8 runs (168 to 170 atoms): 54 to 2,384 s each on 8 vCPUs (AMD EPYC, Intel Xeon).", "rough r²SCAN relaxations of a search, in our DFT code, 28 runs (168 to 170 atoms): 97 to 1,541 s each on 4 vCPUs (AMD EPYC, Intel Xeon).", "relaxations with a learned potential, and not DFT, 2 runs (170 atoms): 6 to 7 s each on one shared H100.", "r²SCAN relaxation and single point, in our DFT code (170 atoms): 1,041 s on 16 vCPUs (Intel Xeon).", "single points in HSE06, DD-PBE0, HISS, with the search for lower states, in our DFT code, 3 runs (170 atoms): 57 to 347 s each on one H100.", "HSE06 relaxation and single point, in our DFT code, 3 runs (170 atoms): 24 to 109 s each on one H100.", "r²SCAN force constants by finite differences, in our DFT code, 4 runs (168 to 170 atoms): 285 to 2,826 s each on 8 vCPUs (Intel Xeon).", "r²SCAN relaxation and single point, in our DFT code, 3 runs (168 to 170 atoms): 156 to 467 s each on 8 vCPUs (AMD EPYC, Intel Xeon).", "the molecule O₂ in each method, in our DFT code (2 atoms): 68 s on one H200.", "single points in HSE06, DD-PBE0, HISS, with the search for lower states, in our DFT code (168 atoms): 40 s on one H200.", "HSE06 relaxation and single point, in our DFT code (168 atoms): 32 s on one H200.", "single points in r²SCAN, HSE06, DD-PBE0, HISS, with the search for lower states, in our DFT code (168 atoms): 119 s on one H200.", "single points in HSE06, with the search for lower states, in our DFT code (168 atoms): 43 s on one H200."]}